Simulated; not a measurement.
{"formula": "CuZn2WO6", "space_group": "P2_1/c", "property": "magnetic ground state among collinear orders", "method": {"name": "r²SCAN+U (U = 3 eV on Cu and 3 eV on W)", "program": "dft", "known_error": "It can choose the wrong order, or give one to a crystal that really has none, and on three antiferromagnets of divalent Cu in our tests, r²SCAN with a U made the strongest coupling 1.3 to 1.9 times the measured one. Its competing phases and elements may have used any of our builds. Put on one zero, their energies agreed within 0.13 meV per atom in nine of ten, but about one magnetic run in fifty ended in another state."}, "notes": ["The moments are spins alone, and a site's is that within a sphere whose radius is about 0.4 of its atom's shortest bond.", "A label such as O1 counts that element's sites, in the structure's order.", "The values with spin–orbit coupling rest on a further run, with no atom moved and the spins started along c. All the others leave it out.", "In our tests on ten oxides and oxychlorides of divalent Cu, the gap in r²SCAN with a U missed measured ones by 0.4 eV on average, and was from 1.0 too narrow to 0.4 too wide."], "caution": "Some of these results are doubtful; see the notes after them.", "values": {"magnetic_order": "antiferromagnetic", "kind_of_order_is_decided_in_this_method": true, "net_moment_μB_per_formula_unit": 0.0, "site_moments_μB": {"Cu": [0.69, -0.69], "O1": [0.07, -0.07], "O2": [0.04, -0.04]}, "with_spin_orbit": {"sizes_of_spin_moments_μB": {"Cu": 0.69}}, "without_it_on_the_same_k_points": {"sizes_of_spin_moments_μB": {"Cu": 0.69}}, "list_of_orders": [{"order": "the ground state's order (spins opposed in all of the Cu–Cu pairs at 4.99 Å, none at 5.08 Å, all at 5.46 Å and none at 5.50 Å)", "energy_meV_per_magnetic_atom": -7.5}, {"order": "spins opposed in all of the Cu–Cu pairs at 4.99 Å, none at 5.08 Å, half at 5.46 Å and half at 5.50 Å", "energy_meV_per_magnetic_atom": -7.5}, {"order": "spins opposed in all of the Cu–Cu pairs at 4.99 Å, none at 5.08 Å, none at 5.46 Å and all at 5.50 Å", "energy_meV_per_magnetic_atom": -7.4}, {"order": "spins opposed in none of the Cu–Cu pairs at 4.99 Å, all at 5.08 Å, half at 5.46 Å and half at 5.50 Å", "energy_meV_per_magnetic_atom": -5.1}, {"order": "parallel spins", "energy_meV_per_magnetic_atom": 0}]}, "structure": {"cell": {"a": 4.993, "b": 5.082, "c": 9.76, "beta": 121.46}, "sites": [["Cu", "2a", 0, 0, 0], ["Zn", "4e", 0.2287, 0.0267, 0.7352], ["W", "2d", 0.5, 0, 0.5], ["O", "4e", 0.2226, 0.699, 0.3989], ["O", "4e", 0.1345, 0.187, 0.4545], ["O", "4e", 0.4319, 0.115, 0.2964]], "relaxed_in": "r²SCAN+U (U = 3 eV on Cu and 3 eV on W)", "starting_structure": "a calculated one from the Alexandria database"}, "ground_state": {"method": "r²SCAN+U", "program": "dft", "energy_above_hull_meV_per_atom": 95}, "notes_on_the_results": {"notes": ["By their coarse meshes of k-points, the list's energies can be several meV off.", "Another structure of this formula, one from the Materials Project in space group P1, lies 17 meV per atom below the crystal.", "Spins are opposed in all of the Cu–Cu pairs at 4.99 Å and in none at 5.08 Å. The spins form alternating (100) layers, 4.3 Å apart.", "This is the lowest state found from 14 collinear starts. The list's distances and energies, per Cu, are from rougher runs with fewer k-points, on the structure relaxed from parallel spins. With the full k-points, and relaxed only where that promised a gain, this state lies 7.5 meV per Cu below parallel spins. Relaxing this order promised next to no gain, so its structure is the one to which the parallel start relaxed. The list leaves out further states, from −1.1 up.", "The electrons with a U may settle in several states, and this is the lowest that a search found in this cell."]}}